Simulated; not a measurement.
{"formula": "Mg4ZrN4", "space_group": "P-1", "property": "point defect", "of": {"defect": "Zr on Mg's site", "site": ["Mg", "2i", 0.2402, 0.5535, 0.9287]}, "method": {"name": "DD-RSH-CAM supercell at one k-point, with the atoms held where r²SCAN left them after a search in PBEsol, and corrected for its size", "program": "VASP 6.6.1, with our DFT code for the band gap and the permittivities, and pydefect 0.10.1 for the correction"}, "notes": ["The remaining notes are on the crystal's structure and ground state.", "The gap in r²SCAN is typically 20 to 30% too narrow, by our tests."], "caution": "Some of these results are doubtful; see the notes after them.", "values": {"stable_charges": null, "transition_levels": null}, "structure": {"cell": {"a": 5.596, "b": 5.639, "c": 8.385, "alpha": 70.53, "beta": 81.18, "gamma": 67.37}, "sites": [["Mg", "2i", 0.2175, 0.3341, 0.2824], ["Mg", "2i", 0.2402, 0.5535, 0.9287], ["Mg", "2i", 0.2445, 0.9963, 0.0808], ["Mg", "2i", 0.2572, 0.7359, 0.5003], ["Zr", "2i", 0.2306, 0.1092, 0.7172], ["N", "2i", 0.0056, 0.0846, 0.3043], ["N", "2i", 0.0219, 0.3168, 0.8826], ["N", "2i", 0.3465, 0.3388, 0.4947], ["N", "2i", 0.4952, 0.8009, 0.8993]], "relaxed_in": "r²SCAN", "starting_structure": "a calculated one from the Materials Project"}, "ground_state": {"method": "r²SCAN", "program": "our DFT code", "energy_above_hull_meV_per_atom": 115, "magnetic_order": "none"}, "notes_on_the_results": {"notes": ["Charges from +2 to 0 were calculated, in a supercell of 72 atoms whose images lie 10.4 Å apart. There, at one mean-value k-point, away from Γ, VASP relaxed twelve defect structures with PBEsol, and then, with r²SCAN, the best at each charge that the defect held. A relaxation stops, often at its first step in the second functional, once it is predicted to gain under 4 meV more in the first or 8 meV in the second, and that gain is counted. One that runs out of steps may have up to 50 meV left. The size correction (after Kumagai and Oba) uses a static permittivity of 12.3 to 16.7 by axis. Of three sites it is on the one that is lowest at a charge of +2, by 0.19 and 0.19 eV in PBEsol. Its other charges were started only there, and on another site its levels may differ. Of the four sites that Mg has, only three were calculated.", "VASP then ran DD-RSH-CAM on two of the defect's structures and on the perfect cell, with the atoms held. Those are the states that were stable in r²SCAN or might become so, with any other spin that lay lowest in PBEsol but that neither of the two could hold, and the hybrid hasn't tested any other charge. The valence-band top is the perfect cell's highest level, moved by r²SCAN's step from its k-point to the true top, and the gap of 2.9 eV is DD-RSH-CAM's by our DFT code. DD-RSH-CAM's share of exact exchange falls from 100% at short range to 18% at long range, which is the inverse of the crystal's electronic permittivity, and is half way between at 0.4 Å. Where a band edge is made of d levels whose shell isn't full, DD-RSH-CAM's gap can be far too wide: by 1 to 3 eV in the monoxides from MnO to NiO (Liu et al., 2020, J. Phys.: Condens. Matter 32, 015502). In our tests it is 0.7 eV too wide in TiO₂, whose shell is empty, and in LiCoO₂, whose cobalt has no moment, it is 6.5 eV where HSE06 gives 4.2.", "Its levels in DD-RSH-CAM aren't settled, since at a charge of +1 a carrier has a wide orbital, which in so small a cell gains up to 0.3 eV too much by exchange with itself.", "Counting from the valence-band top, the study from r²SCAN's energies, in HSE06's gap of 2.4 eV, has (+2/+1) shallow, about 0.1 eV from the conduction-band bottom by a hydrogen-like model; (+1/0) shallow, about 0.026 eV from the conduction-band bottom by a hydrogen-like model.", "These further numbers aren't settled. By DD-RSH-CAM's own states, at +2 and +1, (+2/+1) lies 0.13 eV below the conduction-band bottom. The energy of so spread an electron depends on the cell. At its one k-point, the perfect crystal's lowest empty level lies 0.75 eV above the conduction-band bottom, and the electron gains up to 0.34 eV by exchange with itself."], "on_the_method": {"known_error": "This sort of defect wasn't checked systematically, but donors' levels deeper than 0.1 eV were 0.4 eV from measured ones on average, and anion vacancies' 0.2 eV."}}, "run_times": {"this_property": ["Our DFT code, r²SCAN DFPT permittivity and Born charges with their ground state (18 atoms, 75 k-points, further k-points of its own for the field's response): 48 s on 16 vCPUs (AMD EPYC).", "Our DFT code, RPA@r²SCAN dielectric matrix at one q-point with its ground state (18 atoms, 4 k-points, 960 empty bands, 150 eV screening cutoff): 29 s on 16 vCPUs (AMD EPYC).", "Our DFT code, DD-RSH-CAM single point (18 atoms, 48 k-points): 2.0 min on 16 vCPUs (AMD EPYC).", "Our DFT code, DD-RSH-CAM's screened stand-in single point with band energies (18 atoms, 48 k-points, bands at 2 k-points): 92 s on 16 vCPUs (AMD EPYC).", "Our DFT code, r²SCAN single point (18 atoms, 48 k-points): 8 s on 4 vCPUs (AMD EPYC 9R45).", "Our DFT code, HSE06 single point with band energies (18 atoms, 48 k-points, bands at 2 k-points): 1.9 min on 16 vCPUs (AMD EPYC).", "Our DFT code, r²SCAN single point with band energies (18 atoms, 90 k-points, bands at 4 k-points): 8 s on 16 vCPUs (AMD EPYC).", "Our DFT code, r²SCAN DFPT Γ-point phonons, permittivity and Born charges with their ground state (18 atoms, 75 k-points, further k-points of its own for the field's response): 71 s on 16 vCPUs (AMD EPYC).", "pydefect, finite-size charge corrections, 11 runs: 2 to 3 s each on 4 vCPUs, summing to 27 s.", "Its runs, timed or not, include those on the perfect crystal, and the semilocal search for the defect's structures."]}}